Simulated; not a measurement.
{"formula": "NbMnCoGa", "space_group": "I-4m2", "property": "band gap", "method": {"name": "HSE06, without phonons or spin–orbit coupling", "program": "dft", "known_error": "In our tests HSE06 closed several narrow gaps, of up to 0.3 eV, and an optical one of 0.75 eV. A zero can also be false where the real crystal has a lower symmetry."}, "notes": ["The remaining notes are on the crystal's structure and ground state.", "r²SCAN puts the magnetic metals Cr, Fe and Co too low in energy beside many of their compounds, so one that has been made can seem unstable, most of all where that element is among its competing phases.", "r²SCAN can give a metal moments that are too large, or that the real one lacks, and can choose the wrong order."], "values": {"band_gap_eV": 0.0}, "structure": {"cell": {"a": 4.32, "c": 5.843}, "sites": [["Nb", "2a", 0, 0, 0], ["Mn", "2c", 0, 0.5, 0.25], ["Co", "2d", 0, 0.5, 0.75], ["Ga", "2b", 0, 0, 0.5]], "relaxed_in": "r²SCAN", "starting_structure": "a calculated one from the Open Quantum Materials Database"}, "ground_state": {"method": "r²SCAN", "program": "dft", "energy_above_hull_meV_per_atom": 183, "band_gap_eV": 0.0, "magnetic_order": "antiferromagnetic"}, "notes_on_the_results": {"notes": ["The remaining notes are on the crystal's structure and ground state.", "The crystal's relaxation began in space group F-43m with 4 atoms in the primitive cell, and didn't keep that symmetry."]}, "run_times": {"this_property": ["HSE06 single point with band energies (8 atoms, 245 k-points, bands at 8 k-points, spin-polarised): 75 s on 16 vCPUs (AMD EPYC).", "HSE06 single point (8 atoms, 245 k-points, spin-polarised): 49 s on 16 vCPUs (AMD EPYC).", "Together these used 33 vCPU-minutes."]}}